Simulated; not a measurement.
{"material": "ScGe on CdTe(001)", "family": "metallic compounds on III–V and II–VI semiconductors", "design": {"semiconductor": "CdTe", "face": "(001)", "contact": "ScGe"}, "name": "ScGe on CdTe(001)", "semiconductor": "CdTe", "semiconductor_face": "(001)", "contact": "ScGe", "contact_structure": "CrB type", "contact_space_group": "Cmcm", "spin": "none, so any magnetic order is left out", "terminating_element": null, "segregated_element": null, "method": "Periodic cells of alternating semiconductor and contact, each with two interfaces and its own orientation of the contact, which takes the strain. The learned potential PET-MAD chose each cell's endings and arrangement. Our DFT code then relaxed all but the semiconductor's middle in r²SCAN (PAW, 480 eV). A barrier joins r²SCAN's Fermi level to the bulk's HSE06 band edges through the electrostatic potential in that middle, with spin–orbit coupling in the valence edge. It and the interface energy are means of the cell's two interfaces. The interface energy is against the bulk semiconductor and the strained contact, whose strain energy is the learned potential's, at the chemical potentials given, which are in the middle of any range that is left free, and against the pure element for any added atoms. That with no reservoir has each cell at the potentials that favour it least, of those that the two crystals allow. A relaxation has settled once its forces are under 0.12 eV/Å and the next step promises under 0.03 eV, or once they are under 0.35 eV/Å and two steps have gained under 0.03 eV.", "check_against_measurements": {"summary": "This method failed its comparison with measurements on such contacts. Against 47 published barriers of cleanly laid contacts on III–V crystals, nearly all pure metals and two on an antimony-covered face, it was 0.30 eV off (root mean square), and 0.19 eV too low on average. The difference between two contacts on one crystal was 0.22 eV off, which is worse than the 0.17 eV of predicting none, though the difference between two semiconductors under one metal did beat that. These compounds, the ordered alloys and interface energies are unchecked. So these values are this method's, and aren't known to be a real contact's.", "properties": {}}, "notes": ["every interface is clean and at 0 K; the search lets the outer 3 to 4 Å of each crystal mix, which for a reactive metal can take up most or all of the contact, as that may be only 11 Å thick", "the search is short and can miss the lowest arrangement, and the barriers have no image lowering or band bending", "the k-mesh is shifted to leave out the zone's centre, so states at a band's very edge aren't sampled; a negative barrier means that the Fermi level lies in the band, and its size is rough", "VASP supplied the band edges' small steps from the k-mesh to the true extrema, and the spin–orbit shift", "the comparison with measurements above has no II–VI crystal; in a separate one, electron barriers on ZnS, ZnTe and CdTe were nearly 0.4 eV too low"], "caution": "Some of these results are doubtful; see the notes after them.", "electron_barrier_eV": -0.01, "hole_barrier_eV": 1.25, "hse06_band_gap_eV": 1.24, "interface_energy_J_per_m2": 0.15, "interface_energy_with_no_reservoir_J_per_m2": 1.04, "values_are": "means over the cells", "cells_without_a_result": 0, "barrier_standard_error_eV": 0.08, "barrier_standard_error_is": "from the 0.14 eV by which such a contact's cells usually scatter", "chemical_potentials_against_the_elements_eV": {"Cd": -0.57, "Te": -0.57, "Sc": -0.91, "Ge": -0.91}, "cells": [{"contact_face": "(110)", "contact_strains_percent": [7.0, -1.6], "area_angstrom2": 107.6, "formula": "Cd35Ge30Sc41Te41", "electron_barrier_eV": 0.07, "hole_barrier_eV": 1.17, "interface_energy_J_per_m2": 0.04, "rough_electron_barriers_at_the_semiconductors_upper_and_lower_faces_from_the_field_in_its_middle_eV": [0.0, 0.14], "k_mesh": [4, 2, 1], "largest_force_eV_per_angstrom": 0.044, "relaxation_settled": true, "thickest_mixed_layer_angstrom": 0.7, "contact_atoms": 71, "contact_atoms_over_3.6_angstrom_from_the_semiconductors": 50, "structure_from_the_learned_potential": {"lattice_angstrom": [[4.639, 4.639, 0.0], [-13.917, 9.278, 0.0], [-6.117, 2.652, 38.053]], "species": ["Ge", "Ge", "Ge", "Ge", "Ge", "Ge", "Ge", "Ge", "Ge", "Ge", "Sc", "Sc", "Sc", "Sc", "Sc", "Sc", "Sc", "Sc", "Sc", "Sc", "Te", "Te", "Te", "Cd", "Sc", "Te", "Te", "Cd", "Cd", "Cd", "Cd", "Te", "Te", "Te", "Te", "Te", "Cd", "Cd", "Cd", "Cd", "Cd", "Te", "Te", "Te", "Te", "Te", "Cd", "Cd", "Cd", "Cd", "Cd", "Te", "Te", "Te", "Te", "Te", "Cd", "Cd", "Cd", "Cd", "Cd", "Te", "Te", "Te", "Te", "Te", "Cd", "Cd", "Cd", "Cd", "Cd", "Te", "Te", "Te", "Te", "Te", "Cd", "Cd", "Cd", "Cd", "Cd", "Te", "Te", "Te", "Te", "Te", "Cd", "Cd", "Cd", "Cd", "Cd", "Te", "Te", "Te", "Te", "Te", "Te", "Sc", "Sc", "Sc", "Sc", "Sc", "Sc", "Sc", "Sc", "Sc", "Sc", "Ge", "Ge", "Ge", "Ge", "Ge", "Ge", "Ge", "Ge", "Ge", "Ge", "Sc", "Sc", "Sc", "Sc", "Sc", "Sc", "Sc", "Sc", "Sc", "Sc", "Ge", "Ge", "Ge", "Ge", "Ge", "Ge", "Ge", "Ge", "Ge", "Ge", "Sc", "Sc", "Sc", "Sc", "Sc", "Sc", "Sc", "Sc", "Sc", "Sc"], "cartesian_positions_angstrom": [[-7.966, 11.271, -15.609], [-4.212, 10.266, -15.588], [-1.538, 3.79, -15.488], [2.276, 2.875, -15.512], [-5.365, 4.765, -15.421], [-6.459, 9.019, -14.951], [-10.092, 9.98, -14.914], [-2.774, 7.952, -14.814], [0.192, 1.498, -14.736], [-3.635, 2.431, -14.652], [-10.371, 7.282, -14.101], [-3.211, 5.356, -13.917], [0.611, 4.445, -13.906], [-9.5, 12.832, -13.874], [-6.939, 6.43, -13.66], [-4.643, 8.815, -13.014], [-8.198, 9.778, -12.998], [-1.613, 2.153, -12.858], [-0.97, 7.785, -12.84], [-11.747, 10.571, -12.824], [-7.395, 12.386, -11.787], [-1.364, 4.926, -11.722], [2.446, 4.099, -11.68], [-4.591, 6.093, -11.308], [-9.256, 7.157, -11.028], [-2.693, 9.362, -11.031], [-6.687, 8.518, -10.957], [0.272, 1.19, -10.592], [-9.713, 10.376, -10.439], [0.026, 4.752, -9.09], [-4.673, 9.181, -8.712], [-4.503, 6.529, -8.249], [-9.365, 7.199, -8.107], [0.062, 7.361, -8.372], [-0.024, 2.265, -8.004], [-9.35, 12.05, -8.232], [-7.199, 11.596, -6.535], [-2.119, 6.937, -6.583], [-6.863, 6.939, -6.573], [2.436, 2.303, -6.527], [-2.494, 2.31, -6.512], [-11.598, 9.278, -4.92], [-2.32, 9.278, -4.92], [-6.959, 9.278, -4.92], [2.32, 4.639, -4.92], [-2.32, 4.639, -4.92], [-4.639, 9.278, -3.28], [0.0, 4.639, -3.28], [-4.639, 4.639, -3.28], [-9.278, 9.278, -3.28], [0.0, 0.0, -3.28], [-9.278, 6.959, -1.64], [0.0, 6.959, -1.64], [-4.639, 6.959, -1.64], [-9.278, 11.598, -1.64], [0.0, 2.32, -1.64], [-2.32, 6.959, 0.0], [2.32, 2.32, 0.0], [-2.32, 2.32, 0.0], [-6.959, 6.959, 0.0], [-6.959, 11.598, 0.0], [-2.32, 9.278, 1.64], [2.32, 4.639, 1.64], [-2.32, 4.639, 1.64], [-6.959, 9.278, 1.64], [-11.598, 9.278, 1.64], [0.0, 4.639, 3.28], [-9.278, 9.278, 3.28], [0.0, 0.0, 3.28], [-4.639, 4.639, 3.28], [-4.639, 9.278, 3.28], [0.0, 6.959, 4.92], [-9.278, 11.598, 4.92], [0.0, 2.32, 4.92], [-4.639, 6.959, 4.92], [-9.278, 6.959, 4.92], [2.318, 2.148, 6.549], [-6.953, 7.129, 6.547], [-6.956, 11.597, 6.609], [-2.329, 2.178, 6.502], [-2.308, 7.094, 6.5], [-2.318, 4.639, 7.969], [-2.52, 9.372, 8.159], [2.527, 4.541, 8.166], [-6.651, 9.305, 8.371], [-11.909, 9.249, 8.375], [-9.28, 9.266, 8.672], [0.049, 4.614, 9.434], [-4.682, 4.67, 9.437], [-0.969, 0.83, 10.727], [-3.644, 8.492, 10.735], [0.0, 6.963, 10.943], [-9.699, 6.65, 12.12], [-8.84, 11.917, 12.132], [-5.918, 5.772, 12.158], [1.262, 3.548, 12.176], [-2.34, 4.64, 12.318], [1.854, 6.461, 13.15], [-1.825, 7.445, 13.145], [-13.097, 10.126, 13.201], [-5.405, 8.439, 13.208], [-9.242, 9.281, 13.323], [3.222, 3.294, 14.309], [-7.827, 6.178, 14.319], [-6.92, 11.693, 14.327], [-4.17, 5.232, 14.391], [-0.478, 4.258, 14.392], [-11.128, 9.983, 15.11], [-7.289, 9.066, 15.133], [0.053, 7.207, 15.139], [-3.591, 8.168, 15.162], [-0.908, 1.621, 15.158], [-8.559, 13.269, 15.913], [-9.428, 7.731, 15.946], [1.659, 4.943, 15.932], [-5.739, 6.869, 15.956], [-2.051, 5.932, 15.964], [-8.934, 10.63, 16.847], [-5.192, 9.748, 16.885], [1.258, 2.289, 16.857], [-2.461, 3.256, 16.874], [-6.143, 4.202, 16.892], [-0.134, 5.782, 17.895], [3.579, 4.811, 17.878], [-3.843, 6.722, 17.93], [-7.535, 7.613, 17.938], [-11.256, 8.507, 17.879], [-0.52, 3.127, 18.84], [-10.722, 11.418, 18.841], [-4.241, 4.073, 18.879], [-3.303, 9.62, 18.922], [-7.009, 10.493, 18.88], [-12.854, 10.116, 19.519], [-9.156, 9.208, 19.591], [-2.647, 1.814, 19.516], [-1.729, 7.42, 19.578], [-5.425, 8.319, 19.633], [-8.597, 12.102, 20.514], [-9.584, 6.589, 20.629], [1.628, 3.793, 20.483], [-2.1, 4.754, 20.491], [-5.815, 5.666, 20.601], [0.218, 7.243, 21.54], [-0.732, 1.674, 21.477], [-3.485, 8.179, 21.647], [-7.238, 9.065, 21.632], [-10.996, 9.98, 21.563]]}, "structure_relaxed_in_r2scan": {"lattice_angstrom": [[4.639, 4.639, 0.0], [-13.917, 9.278, 0.0], [-6.114, 2.7, 38.081]], "species": ["Ge", "Ge", "Ge", "Ge", "Ge", "Ge", "Ge", "Ge", "Ge", "Ge", "Sc", "Sc", "Sc", "Sc", "Sc", "Sc", "Sc", "Sc", "Sc", "Sc", "Te", "Te", "Te", "Cd", "Sc", "Te", "Te", "Cd", "Cd", "Cd", "Cd", "Te", "Te", "Te", "Te", "Te", "Cd", "Cd", "Cd", "Cd", "Cd", "Te", "Te", "Te", "Te", "Te", "Cd", "Cd", "Cd", "Cd", "Cd", "Te", "Te", "Te", "Te", "Te", "Cd", "Cd", "Cd", "Cd", "Cd", "Te", "Te", "Te", "Te", "Te", "Cd", "Cd", "Cd", "Cd", "Cd", "Te", "Te", "Te", "Te", "Te", "Cd", "Cd", "Cd", "Cd", "Cd", "Te", "Te", "Te", "Te", "Te", "Cd", "Cd", "Cd", "Cd", "Cd", "Te", "Te", "Te", "Te", "Te", "Te", "Sc", "Sc", "Sc", "Sc", "Sc", "Sc", "Sc", "Sc", "Sc", "Sc", "Ge", "Ge", "Ge", "Ge", "Ge", "Ge", "Ge", "Ge", "Ge", "Ge", "Sc", "Sc", "Sc", "Sc", "Sc", "Sc", "Sc", "Sc", "Sc", "Sc", "Ge", "Ge", "Ge", "Ge", "Ge", "Ge", "Ge", "Ge", "Ge", "Ge", "Sc", "Sc", "Sc", "Sc", "Sc", "Sc", "Sc", "Sc", "Sc", "Sc"], "cartesian_positions_angstrom": [[-7.952, 11.244, -15.638], [-4.219, 10.217, -15.615], [-1.532, 3.754, -15.498], [2.263, 2.852, -15.534], [-5.357, 4.737, -15.446], [-6.461, 9.009, -14.96], [-10.089, 9.958, -14.932], [-2.782, 7.956, -14.821], [0.175, 1.501, -14.77], [-3.647, 2.433, -14.672], [-10.373, 7.267, -14.108], [-3.205, 5.351, -13.946], [0.623, 4.432, -13.906], [-9.505, 12.819, -13.913], [-7.002, 6.437, -13.697], [-4.639, 8.859, -13.013], [-8.204, 9.763, -13.022], [-1.62, 2.182, -12.889], [-0.979, 7.812, -12.866], [-11.749, 10.566, -12.868], [-7.42, 12.384, -11.811], [-1.356, 4.951, -11.736], [2.478, 4.112, -11.689], [-4.587, 6.076, -11.372], [-9.283, 7.148, -11.085], [-2.687, 9.342, -11.014], [-6.708, 8.499, -10.97], [0.338, 1.224, -10.598], [-9.777, 10.39, -10.445], [0.03, 4.758, -9.146], [-4.694, 9.2, -8.754], [-4.521, 6.552, -8.213], [-9.358, 7.228, -8.108], [0.063, 7.348, -8.333], [-0.028, 2.295, -7.986], [-9.331, 12.07, -8.228], [-7.174, 11.589, -6.559], [-2.147, 6.939, -6.593], [-6.881, 6.939, -6.587], [2.441, 2.302, -6.55], [-2.482, 2.31, -6.514], [-11.598, 9.278, -4.92], [-2.32, 9.278, -4.92], [-6.959, 9.278, -4.92], [2.32, 4.639, -4.92], [-2.32, 4.639, -4.92], [-4.639, 9.278, -3.28], [0.0, 4.639, -3.28], [-4.639, 4.639, -3.28], [-9.278, 9.278, -3.28], [0.0, 0.0, -3.28], [-9.278, 6.959, -1.64], [0.0, 6.959, -1.64], [-4.639, 6.959, -1.64], [-9.278, 11.598, -1.64], [0.0, 2.32, -1.64], [-2.32, 6.959, 0.0], [2.32, 2.32, 0.0], [-2.32, 2.32, 0.0], [-6.959, 6.959, 0.0], [-6.959, 11.598, 0.0], [-2.32, 9.278, 1.64], [2.32, 4.639, 1.64], [-2.32, 4.639, 1.64], [-6.959, 9.278, 1.64], [-11.598, 9.278, 1.64], [0.0, 4.639, 3.28], [-9.278, 9.278, 3.28], [0.0, 0.0, 3.28], [-4.639, 4.639, 3.28], [-4.639, 9.278, 3.28], [0.0, 6.959, 4.92], [-9.278, 11.598, 4.92], [0.0, 2.32, 4.92], [-4.639, 6.959, 4.92], [-9.278, 6.959, 4.92], [2.31, 2.148, 6.561], [-6.948, 7.132, 6.559], [-6.959, 11.596, 6.618], [-2.332, 2.175, 6.531], [-2.307, 7.098, 6.529], [-2.31, 4.638, 7.979], [-2.532, 9.389, 8.153], [2.544, 4.528, 8.163], [-6.643, 9.31, 8.371], [-11.909, 9.243, 8.37], [-9.276, 9.272, 8.733], [0.067, 4.592, 9.46], [-4.691, 4.679, 9.448], [-1.048, 0.784, 10.81], [-3.55, 8.49, 10.804], [0.005, 6.959, 10.9], [-9.69, 6.64, 12.089], [-8.84, 11.894, 12.097], [-5.889, 5.787, 12.143], [1.238, 3.491, 12.153], [-2.333, 4.629, 12.326], [1.834, 6.461, 13.178], [-1.815, 7.4, 13.169], [-13.089, 10.072, 13.223], [-5.413, 8.436, 13.23], [-9.248, 9.256, 13.333], [3.212, 3.295, 14.277], [-7.829, 6.167, 14.3], [-6.931, 11.681, 14.297], [-4.175, 5.224, 14.392], [-0.472, 4.244, 14.391], [-11.112, 9.966, 15.121], [-7.286, 9.057, 15.139], [0.058, 7.189, 15.156], [-3.58, 8.149, 15.168], [-0.905, 1.6, 15.157], [-8.568, 13.271, 15.903], [-9.45, 7.745, 15.923], [1.655, 4.946, 15.928], [-5.756, 6.886, 15.944], [-2.06, 5.94, 15.967], [-8.933, 10.621, 16.853], [-5.2, 9.747, 16.883], [1.251, 2.28, 16.855], [-2.464, 3.246, 16.876], [-6.151, 4.206, 16.895], [-0.134, 5.782, 17.896], [3.581, 4.81, 17.876], [-3.845, 6.735, 17.928], [-7.54, 7.62, 17.934], [-11.255, 8.505, 17.878], [-0.519, 3.118, 18.833], [-10.719, 11.412, 18.831], [-4.235, 4.079, 18.866], [-3.3, 9.619, 18.919], [-6.993, 10.492, 18.886], [-12.865, 10.13, 19.527], [-9.163, 9.22, 19.593], [-2.668, 1.841, 19.528], [-1.74, 7.445, 19.586], [-5.442, 8.343, 19.633], [-8.609, 12.121, 20.505], [-9.576, 6.607, 20.63], [1.611, 3.798, 20.485], [-2.116, 4.78, 20.501], [-5.828, 5.684, 20.597], [0.219, 7.287, 21.537], [-0.73, 1.693, 21.474], [-3.497, 8.202, 21.639], [-7.243, 9.101, 21.632], [-10.98, 10.009, 21.56]]}}, {"contact_face": "(111)", "contact_strains_percent": [6.6, -6.4], "area_angstrom2": 86.1, "formula": "Cd27Ge29Sc35Te33", "electron_barrier_eV": -0.09, "hole_barrier_eV": 1.33, "interface_energy_J_per_m2": 0.24, "k_mesh": [4, 4, 1], "largest_force_eV_per_angstrom": 0.061, "relaxation_settled": true, "thickest_mixed_layer_angstrom": 0.8, "contact_atoms": 64, "contact_atoms_over_3.6_angstrom_from_the_semiconductors": 41, "structure_from_the_learned_potential": {"lattice_angstrom": [[-9.278, 0.0, 0.0], [-4.639, -9.278, 0.0], [4.584, 0.631, 38.752]], "species": ["Ge", "Ge", "Sc", "Ge", "Sc", "Sc", "Sc", "Ge", "Sc", "Ge", "Sc", "Ge", "Te", "Sc", "Te", "Te", "Sc", "Te", "Sc", "Te", "Cd", "Cd", "Cd", "Te", "Te", "Te", "Te", "Cd", "Cd", "Cd", "Cd", "Te", "Te", "Te", "Te", "Cd", "Cd", "Cd", "Cd", "Te", "Te", "Te", "Te", "Cd", "Cd", "Cd", "Cd", "Te", "Te", "Te", "Te", "Cd", "Cd", "Cd", "Cd", "Te", "Te", "Te", "Te", "Cd", "Cd", "Cd", "Cd", "Te", "Te", "Te", "Te", "Cd", "Cd", "Te", "Cd", "Sc", "Te", "Te", "Sc", "Te", "Cd", "Ge", "Sc", "Ge", "Sc", "Sc", "Sc", "Sc", "Ge", "Sc", "Ge", "Ge", "Ge", "Ge", "Ge", "Sc", "Sc", "Sc", "Sc", "Sc", "Sc", "Ge", "Ge", "Ge", "Ge", "Ge", "Ge", "Sc", "Sc", "Sc", "Sc", "Sc", "Sc", "Ge", "Ge", "Ge", "Ge", "Ge", "Ge", "Sc", "Sc", "Sc", "Sc", "Sc", "Sc", "Ge", "Ge", "Ge"], "cartesian_positions_angstrom": [[-9.049, -0.621, -14.846], [-4.499, -3.793, -14.668], [-1.849, -2.632, -14.703], [-9.025, -7.005, -14.633], [-11.153, -8.807, -14.607], [-6.574, -5.7, -14.513], [-11.881, -5.723, -14.08], [-9.332, -4.611, -13.927], [-7.086, -8.945, -13.851], [-4.623, -7.599, -13.845], [-7.3, -2.626, -13.775], [-4.553, -1.512, -13.743], [-9.958, -1.772, -12.029], [-9.419, -6.63, -11.963], [-7.057, -4.633, -11.534], [-11.266, -9.072, -11.538], [-3.406, -2.107, -11.345], [-2.661, -5.013, -11.198], [-4.653, -8.252, -11.176], [-7.489, -8.513, -10.946], [-9.425, -4.221, -9.805], [-5.094, -4.868, -9.565], [-9.793, -9.124, -9.152], [-4.442, -2.395, -8.268], [-4.76, -7.275, -8.271], [-9.13, -1.976, -8.258], [-9.442, -6.63, -8.039], [-6.952, -2.348, -6.538], [-2.019, -2.329, -6.512], [-7.025, -6.978, -6.54], [-11.824, -6.945, -6.505], [-6.959, 0.0, -4.92], [-2.32, 0.0, -4.92], [-6.959, -4.639, -4.92], [-11.598, -4.639, -4.92], [-4.639, -4.639, -3.28], [-9.278, -4.639, -3.28], [0.0, 0.0, -3.28], [-4.639, 0.0, -3.28], [-4.639, -2.32, -1.64], [-9.278, -2.32, -1.64], [-4.639, -6.959, -1.64], [-9.278, -6.959, -1.64], [-11.598, -6.959, 0.0], [-6.959, -6.959, 0.0], [-6.959, -2.32, 0.0], [-2.32, -2.32, 0.0], [-11.598, -4.639, 1.64], [-6.959, -4.639, 1.64], [-6.959, 0.0, 1.64], [-2.32, 0.0, 1.64], [-9.278, -9.278, 3.28], [-4.639, -9.278, 3.28], [-4.639, -4.639, 3.28], [-9.278, -4.639, 3.28], [-9.278, -6.959, 4.92], [-4.639, -6.959, 4.92], [-4.639, -2.32, 4.92], [-9.278, -2.32, 4.92], [-2.335, -2.36, 6.557], [-6.941, -2.38, 6.487], [-11.605, -6.782, 6.545], [-6.939, -6.953, 6.585], [-7.233, 0.017, 8.037], [-1.948, -0.054, 8.168], [-6.822, -4.575, 8.283], [-2.727, -4.623, 8.352], [-9.214, -9.244, 8.617], [-9.375, -4.201, 9.226], [-9.284, -6.831, 10.606], [-5.635, -4.747, 10.934], [-11.394, -8.757, 10.883], [-4.754, -7.686, 11.118], [-5.022, -1.68, 11.3], [-11.75, -5.414, 11.425], [-10.249, -2.647, 11.562], [-2.599, -0.107, 11.54], [-7.095, -4.824, 13.304], [-9.039, -0.499, 13.403], [-11.592, -7.934, 13.426], [-4.518, -3.614, 13.478], [-9.016, -6.76, 13.524], [-5.139, -6.744, 14.02], [-5.196, -0.56, 14.128], [-11.857, -5.486, 14.123], [-9.688, -3.704, 14.183], [-7.186, -2.516, 14.229], [-7.18, -8.83, 14.186], [-5.17, -9.07, 15.96], [-5.166, -2.83, 16.014], [-9.767, -5.956, 16.067], [-11.876, -7.8, 16.116], [-2.603, -1.658, 16.129], [-7.206, -4.747, 16.15], [-7.966, -7.9, 16.777], [-3.335, -4.786, 16.758], [-8.007, -1.704, 16.798], [-10.064, -3.59, 16.913], [-5.44, -0.484, 16.902], [-5.391, -6.689, 16.84], [-8.043, -3.994, 18.689], [-3.401, -0.914, 18.663], [-12.689, -7.091, 18.679], [-5.481, -8.985, 18.752], [-10.125, -5.88, 18.808], [-5.478, -2.791, 18.779], [-6.214, -5.953, 19.431], [-1.592, -2.847, 19.489], [-10.875, -9.029, 19.454], [-8.31, -1.633, 19.58], [-8.294, -7.837, 19.55], [-3.658, -4.73, 19.551], [-6.278, -2.044, 21.324], [-6.272, -8.251, 21.344], [-10.956, -5.13, 21.408], [-3.734, -7.04, 21.463], [-8.373, -3.93, 21.442], [-3.694, -0.858, 21.419], [-4.485, -4.028, 22.115], [-9.11, -0.895, 22.171], [-9.105, -7.064, 22.098], [-11.182, -8.968, 22.22], [-6.56, -5.889, 22.166], [-1.897, -2.781, 22.312]]}, "structure_relaxed_in_r2scan": {"lattice_angstrom": [[-9.278, 0.0, 0.0], [-4.639, -9.278, 0.0], [4.612, 0.621, 38.789]], "species": ["Ge", "Ge", "Sc", "Ge", "Sc", "Sc", "Sc", "Ge", "Sc", "Ge", "Sc", "Ge", "Te", "Sc", "Te", "Te", "Sc", "Te", "Sc", "Te", "Cd", "Cd", "Cd", "Te", "Te", "Te", "Te", "Cd", "Cd", "Cd", "Cd", "Te", "Te", "Te", "Te", "Cd", "Cd", "Cd", "Cd", "Te", "Te", "Te", "Te", "Cd", "Cd", "Cd", "Cd", "Te", "Te", "Te", "Te", "Cd", "Cd", "Cd", "Cd", "Te", "Te", "Te", "Te", "Cd", "Cd", "Cd", "Cd", "Te", "Te", "Te", "Te", "Cd", "Cd", "Te", "Cd", "Sc", "Te", "Te", "Sc", "Te", "Cd", "Ge", "Sc", "Ge", "Sc", "Sc", "Sc", "Sc", "Ge", "Sc", "Ge", "Ge", "Ge", "Ge", "Ge", "Sc", "Sc", "Sc", "Sc", "Sc", "Sc", "Ge", "Ge", "Ge", "Ge", "Ge", "Ge", "Sc", "Sc", "Sc", "Sc", "Sc", "Sc", "Ge", "Ge", "Ge", "Ge", "Ge", "Ge", "Sc", "Sc", "Sc", "Sc", "Sc", "Sc", "Ge", "Ge", "Ge"], "cartesian_positions_angstrom": [[-9.048, -0.631, -14.851], [-4.481, -3.799, -14.651], [-1.849, -2.619, -14.738], [-9.048, -6.993, -14.68], [-11.156, -8.816, -14.647], [-6.582, -5.692, -14.59], [-11.903, -5.72, -14.092], [-9.32, -4.612, -13.936], [-7.103, -8.919, -13.913], [-4.632, -7.594, -13.856], [-7.319, -2.633, -13.827], [-4.539, -1.487, -13.829], [-9.926, -1.787, -12.057], [-9.397, -6.621, -12.008], [-7.052, -4.656, -11.557], [-11.248, -9.088, -11.546], [-3.394, -2.152, -11.515], [-2.613, -5.052, -11.175], [-4.644, -8.259, -11.25], [-7.49, -8.548, -10.992], [-9.375, -4.239, -9.794], [-5.077, -4.846, -9.565], [-9.729, -9.149, -9.195], [-4.5, -2.401, -8.17], [-4.76, -7.266, -8.253], [-9.164, -1.966, -8.254], [-9.424, -6.654, -8.024], [-6.989, -2.345, -6.559], [-2.067, -2.327, -6.549], [-7.019, -6.978, -6.559], [-11.813, -6.945, -6.535], [-6.959, 0.0, -4.92], [-2.32, 0.0, -4.92], [-6.959, -4.639, -4.92], [-11.598, -4.639, -4.92], [-4.639, -4.639, -3.28], [-9.278, -4.639, -3.28], [0.0, 0.0, -3.28], [-4.639, 0.0, -3.28], [-4.639, -2.32, -1.64], [-9.278, -2.32, -1.64], [-4.639, -6.959, -1.64], [-9.278, -6.959, -1.64], [-11.598, -6.959, 0.0], [-6.959, -6.959, 0.0], [-6.959, -2.32, 0.0], [-2.32, -2.32, 0.0], [-11.598, -4.639, 1.64], [-6.959, -4.639, 1.64], [-6.959, 0.0, 1.64], [-2.32, 0.0, 1.64], [-9.278, -9.278, 3.28], [-4.639, -9.278, 3.28], [-4.639, -4.639, 3.28], [-9.278, -4.639, 3.28], [-9.278, -6.959, 4.92], [-4.639, -6.959, 4.92], [-4.639, -2.32, 4.92], [-9.278, -2.32, 4.92], [-2.335, -2.348, 6.575], [-6.944, -2.373, 6.512], [-11.603, -6.806, 6.562], [-6.946, -6.948, 6.602], [-7.239, 0.011, 8.044], [-1.934, -0.043, 8.136], [-6.82, -4.576, 8.27], [-2.722, -4.62, 8.294], [-9.201, -9.242, 8.673], [-9.381, -4.229, 9.242], [-9.291, -6.836, 10.608], [-5.573, -4.773, 10.961], [-11.409, -8.75, 10.92], [-4.755, -7.701, 11.142], [-5.033, -1.656, 11.326], [-11.749, -5.448, 11.455], [-10.292, -2.693, 11.558], [-2.596, -0.106, 11.595], [-7.111, -4.826, 13.299], [-9.06, -0.507, 13.404], [-11.615, -7.918, 13.431], [-4.546, -3.63, 13.483], [-9.013, -6.767, 13.54], [-5.163, -6.745, 14.062], [-5.222, -0.564, 14.142], [-11.849, -5.481, 14.167], [-9.692, -3.705, 14.202], [-7.196, -2.508, 14.216], [-7.208, -8.847, 14.228], [-5.17, -9.089, 15.973], [-5.146, -2.849, 16.019], [-9.764, -5.959, 16.077], [-11.885, -7.811, 16.118], [-2.602, -1.655, 16.156], [-7.193, -4.753, 16.133], [-7.975, -7.906, 16.781], [-3.35, -4.789, 16.776], [-8.0, -1.71, 16.788], [-10.044, -3.583, 16.942], [-5.439, -0.483, 16.906], [-5.395, -6.685, 16.884], [-8.038, -3.991, 18.687], [-3.416, -0.906, 18.67], [-12.689, -7.095, 18.678], [-5.485, -8.989, 18.751], [-10.123, -5.876, 18.811], [-5.481, -2.79, 18.777], [-6.212, -5.95, 19.452], [-1.588, -2.836, 19.523], [-10.859, -9.027, 19.467], [-8.291, -1.637, 19.595], [-8.296, -7.828, 19.567], [-3.649, -4.724, 19.578], [-6.285, -2.037, 21.327], [-6.28, -8.248, 21.336], [-10.939, -5.118, 21.401], [-3.717, -7.028, 21.467], [-8.361, -3.928, 21.457], [-3.69, -0.839, 21.44], [-4.467, -4.004, 22.138], [-9.109, -0.887, 22.17], [-9.105, -7.057, 22.126], [-11.192, -8.941, 22.219], [-6.543, -5.881, 22.19], [-1.901, -2.755, 22.316]]}}, {"contact_face": "(130)", "contact_strains_percent": [-2.6, -6.6], "area_angstrom2": 107.6, "formula": "Cd35Ge34Sc42Te42", "electron_barrier_eV": 0.0, "hole_barrier_eV": 1.24, "interface_energy_J_per_m2": 0.17, "rough_electron_barriers_at_the_semiconductors_upper_and_lower_faces_from_the_field_in_its_middle_eV": [-0.12, 0.12], "k_mesh": [4, 4, 1], "largest_force_eV_per_angstrom": 0.097, "relaxation_settled": true, "thickest_mixed_layer_angstrom": 2.0, "contact_atoms": 76, "contact_atoms_over_3.6_angstrom_from_the_semiconductors": 54, "structure_from_the_learned_potential": {"lattice_angstrom": [[4.639, 9.278, 0.0], [-9.278, 4.639, 0.0], [0.963, -1.39, 38.416]], "species": ["Sc", "Sc", "Sc", "Sc", "Sc", "Sc", "Sc", "Sc", "Ge", "Ge", "Ge", "Ge", "Ge", "Ge", "Ge", "Ge", "Sc", "Sc", "Sc", "Sc", "Sc", "Sc", "Sc", "Sc", "Cd", "Te", "Te", "Te", "Te", "Te", "Cd", "Te", "Sc", "Cd", "Cd", "Cd", "Te", "Te", "Te", "Te", "Te", "Cd", "Cd", "Cd", "Cd", "Cd", "Te", "Te", "Te", "Te", "Te", "Cd", "Cd", "Cd", "Cd", "Cd", "Te", "Te", "Te", "Te", "Te", "Cd", "Cd", "Cd", "Cd", "Cd", "Te", "Te", "Te", "Te", "Te", "Cd", "Cd", "Cd", "Cd", "Cd", "Te", "Te", "Te", "Te", "Te", "Cd", "Cd", "Cd", "Cd", "Cd", "Te", "Te", "Te", "Te", "Te", "Cd", "Cd", "Cd", "Cd", "Cd", "Sc", "Te", "Te", "Te", "Te", "Te", "Te", "Ge", "Ge", "Sc", "Sc", "Sc", "Sc", "Sc", "Sc", "Sc", "Sc", "Ge", "Ge", "Ge", "Ge", "Ge", "Ge", "Ge", "Ge", "Sc", "Sc", "Sc", "Sc", "Sc", "Sc", "Sc", "Sc", "Ge", "Ge", "Ge", "Ge", "Ge", "Ge", "Ge", "Ge", "Sc", "Sc", "Sc", "Sc", "Sc", "Sc", "Sc", "Sc", "Ge", "Ge", "Ge", "Ge", "Ge", "Ge", "Ge", "Ge"], "cartesian_positions_angstrom": [[-1.962, 3.904, -16.708], [-4.345, 10.814, -16.719], [-0.812, 11.989, -16.701], [1.466, 5.047, -16.612], [0.674, 1.838, -16.326], [1.787, 9.98, -16.322], [-5.163, 7.601, -16.324], [-1.724, 8.779, -16.283], [-3.177, 13.023, -15.6], [2.642, 7.365, -15.544], [-4.216, 4.972, -15.54], [-0.842, 6.139, -15.422], [-1.388, 2.259, -14.788], [-0.297, 10.315, -14.755], [-3.799, 9.148, -14.753], [-7.132, 7.996, -14.701], [-6.458, 5.366, -13.976], [4.004, 9.18, -13.849], [0.528, 7.996, -13.816], [-5.937, 10.16, -13.676], [-3.017, 6.82, -13.633], [-2.498, 10.981, -13.503], [-3.477, 2.644, -13.316], [0.058, 3.78, -13.228], [-5.718, 7.406, -12.091], [-5.771, 3.501, -11.823], [-8.387, 5.981, -11.825], [1.944, 9.422, -11.737], [-2.197, 4.758, -11.591], [-2.118, 8.797, -11.48], [-4.474, 12.233, -11.367], [2.006, 5.244, -11.153], [-4.566, 9.266, -10.09], [0.028, 9.222, -9.65], [-4.365, 4.566, -9.578], [-0.219, 4.518, -9.391], [-4.553, 11.537, -8.418], [-4.704, 7.039, -8.28], [-0.041, 2.027, -8.276], [0.098, 11.527, -8.034], [-0.013, 6.946, -8.016], [2.459, 6.956, -6.574], [-2.127, 2.32, -6.489], [-2.421, 6.973, -6.502], [-2.342, 11.606, -6.56], [-7.12, 6.973, -6.572], [2.32, 9.278, -4.92], [-2.32, 4.639, -4.92], [-2.32, 9.278, -4.92], [-6.959, 4.639, -4.92], [-6.959, 9.278, -4.92], [-4.639, 9.278, -3.28], [0.0, 0.0, -3.28], [0.0, 4.639, -3.28], [0.0, 9.278, -3.28], [-4.639, 4.639, -3.28], [-4.639, 11.598, -1.64], [0.0, 2.32, -1.64], [0.0, 6.959, -1.64], [0.0, 11.598, -1.64], [-4.639, 6.959, -1.64], [-2.32, 6.959, 0.0], [-2.32, 11.598, 0.0], [-6.959, 6.959, 0.0], [2.32, 6.959, 0.0], [-2.32, 2.32, 0.0], [-2.32, 9.278, 1.64], [-6.959, 4.639, 1.64], [-6.959, 9.278, 1.64], [2.32, 9.278, 1.64], [-2.32, 4.639, 1.64], [0.0, 4.639, 3.28], [0.0, 9.278, 3.28], [-4.639, 4.639, 3.28], [-4.639, 9.278, 3.28], [0.0, 0.0, 3.28], [0.0, 6.959, 4.92], [0.0, 11.598, 4.92], [-4.639, 6.959, 4.92], [-4.639, 11.598, 4.92], [0.0, 2.32, 4.92], [-6.959, 7.136, 6.537], [2.305, 6.836, 6.58], [-2.302, 2.288, 6.517], [-2.303, 6.988, 6.538], [-2.318, 11.504, 6.465], [-7.213, 4.626, 7.937], [2.317, 9.251, 8.163], [-2.155, 9.305, 8.227], [-2.306, 4.659, 8.243], [2.285, 4.6, 8.434], [-4.919, 4.613, 9.376], [-4.512, 9.158, 9.72], [-4.662, 13.253, 9.812], [0.154, 9.763, 9.94], [0.643, 3.98, 10.974], [-2.144, 5.134, 11.062], [-4.444, 6.782, 11.594], [-4.694, 2.96, 11.691], [-7.926, 5.677, 11.767], [-0.898, 7.71, 11.801], [-4.111, 11.106, 11.8], [2.51, 9.018, 11.998], [2.026, 4.956, 13.216], [-1.419, 3.809, 13.266], [-3.062, 8.677, 13.493], [-2.444, 12.741, 13.591], [0.364, 9.77, 13.636], [-6.412, 7.05, 13.71], [-0.633, 1.277, 13.8], [3.208, 7.236, 14.076], [-3.79, 4.951, 14.086], [-0.297, 6.225, 14.194], [0.593, 3.557, 14.712], [-5.292, 9.299, 14.77], [-2.892, 2.427, 14.813], [-1.798, 10.516, 14.846], [-5.957, 5.305, 15.694], [-4.572, 13.481, 15.737], [-2.476, 6.721, 15.738], [1.091, 7.899, 15.796], [-4.99, 2.769, 16.414], [-3.849, 10.87, 16.42], [1.946, 5.154, 16.419], [-1.492, 4.011, 16.418], [2.338, 10.075, 16.858], [-1.243, 8.911, 16.853], [-8.17, 6.541, 16.841], [-4.786, 7.671, 16.829], [-3.828, 5.071, 17.259], [-7.286, 3.861, 17.371], [-0.346, 6.272, 17.284], [3.148, 7.404, 17.293], [-6.824, 8.213, 18.552], [-0.971, 2.44, 18.558], [-3.355, 9.346, 18.581], [0.177, 10.527, 18.579], [1.071, 7.833, 19.028], [-2.44, 6.66, 19.004], [-4.724, 13.63, 19.023], [-5.894, 5.488, 19.026], [-3.294, 3.544, 19.52], [-2.148, 11.623, 19.551], [0.176, 4.72, 19.544], [-5.656, 10.496, 19.548], [-4.771, 7.795, 19.966], [-8.194, 6.664, 19.975], [-1.254, 8.946, 19.96], [2.246, 10.141, 19.951], [1.555, 6.27, 21.313], [-1.894, 5.106, 21.264], [-4.226, 12.086, 21.248], [-5.36, 3.914, 21.279]]}, "structure_relaxed_in_r2scan": {"lattice_angstrom": [[4.639, 9.278, 0.0], [-9.278, 4.639, 0.0], [0.964, -1.369, 38.425]], "species": ["Sc", "Sc", "Sc", "Sc", "Sc", "Sc", "Sc", "Sc", "Ge", "Ge", "Ge", "Ge", "Ge", "Ge", "Ge", "Ge", "Sc", "Sc", "Sc", "Sc", "Sc", "Sc", "Sc", "Sc", "Cd", "Te", "Te", "Te", "Te", "Te", "Cd", "Te", "Sc", "Cd", "Cd", "Cd", "Te", "Te", "Te", "Te", "Te", "Cd", "Cd", "Cd", "Cd", "Cd", "Te", "Te", "Te", "Te", "Te", "Cd", "Cd", "Cd", "Cd", "Cd", "Te", "Te", "Te", "Te", "Te", "Cd", "Cd", "Cd", "Cd", "Cd", "Te", "Te", "Te", "Te", "Te", "Cd", "Cd", "Cd", "Cd", "Cd", "Te", "Te", "Te", "Te", "Te", "Cd", "Cd", "Cd", "Cd", "Cd", "Te", "Te", "Te", "Te", "Te", "Cd", "Cd", "Cd", "Cd", "Cd", "Sc", "Te", "Te", "Te", "Te", "Te", "Te", "Ge", "Ge", "Sc", "Sc", "Sc", "Sc", "Sc", "Sc", "Sc", "Sc", "Ge", "Ge", "Ge", "Ge", "Ge", "Ge", "Ge", "Ge", "Sc", "Sc", "Sc", "Sc", "Sc", "Sc", "Sc", "Sc", "Ge", "Ge", "Ge", "Ge", "Ge", "Ge", "Ge", "Ge", "Sc", "Sc", "Sc", "Sc", "Sc", "Sc", "Sc", "Sc", "Ge", "Ge", "Ge", "Ge", "Ge", "Ge", "Ge", "Ge"], "cartesian_positions_angstrom": [[-1.965, 3.887, -16.741], [-4.355, 10.801, -16.727], [-0.828, 11.988, -16.735], [1.455, 5.039, -16.65], [0.668, 1.823, -16.346], [1.772, 9.967, -16.342], [-5.163, 7.577, -16.362], [-1.747, 8.769, -16.296], [-3.172, 13.004, -15.599], [2.615, 7.366, -15.586], [-4.218, 4.949, -15.557], [-0.85, 6.109, -15.417], [-1.398, 2.257, -14.77], [-0.317, 10.341, -14.743], [-3.846, 9.134, -14.691], [-7.122, 8.014, -14.679], [-6.446, 5.362, -13.997], [4.007, 9.18, -13.888], [0.466, 8.029, -13.84], [-5.985, 10.25, -13.658], [-3.015, 6.775, -13.67], [-2.52, 10.992, -13.471], [-3.47, 2.606, -13.247], [0.04, 3.818, -13.226], [-5.708, 7.436, -12.157], [-5.779, 3.515, -11.796], [-8.38, 6.017, -11.849], [1.965, 9.382, -11.744], [-2.178, 4.747, -11.555], [-2.072, 8.758, -11.517], [-4.492, 12.287, -11.356], [2.081, 5.212, -11.09], [-4.5, 9.322, -10.186], [0.036, 9.213, -9.666], [-4.398, 4.608, -9.586], [-0.198, 4.487, -9.418], [-4.559, 11.559, -8.379], [-4.693, 7.076, -8.293], [-0.031, 2.009, -8.258], [0.102, 11.53, -8.04], [-0.008, 6.928, -8.014], [2.456, 6.954, -6.585], [-2.137, 2.321, -6.503], [-2.42, 6.973, -6.532], [-2.337, 11.606, -6.586], [-7.098, 6.978, -6.592], [2.32, 9.278, -4.92], [-2.32, 4.639, -4.92], [-2.32, 9.278, -4.92], [-6.959, 4.639, -4.92], [-6.959, 9.278, -4.92], [-4.639, 9.278, -3.28], [0.0, 0.0, -3.28], [0.0, 4.639, -3.28], [0.0, 9.278, -3.28], [-4.639, 4.639, -3.28], [-4.639, 11.598, -1.64], [0.0, 2.32, -1.64], [0.0, 6.959, -1.64], [0.0, 11.598, -1.64], [-4.639, 6.959, -1.64], [-2.32, 6.959, 0.0], [-2.32, 11.598, 0.0], [-6.959, 6.959, 0.0], [2.32, 6.959, 0.0], [-2.32, 2.32, 0.0], [-2.32, 9.278, 1.64], [-6.959, 4.639, 1.64], [-6.959, 9.278, 1.64], [2.32, 9.278, 1.64], [-2.32, 4.639, 1.64], [0.0, 4.639, 3.28], [0.0, 9.278, 3.28], [-4.639, 4.639, 3.28], [-4.639, 9.278, 3.28], [0.0, 0.0, 3.28], [0.0, 6.959, 4.92], [0.0, 11.598, 4.92], [-4.639, 6.959, 4.92], [-4.639, 11.598, 4.92], [0.0, 2.32, 4.92], [-6.955, 7.149, 6.56], [2.305, 6.841, 6.609], [-2.309, 2.284, 6.543], [-2.308, 7.02, 6.566], [-2.32, 11.491, 6.489], [-7.225, 4.626, 7.912], [2.318, 9.255, 8.156], [-2.132, 9.312, 8.252], [-2.312, 4.665, 8.209], [2.273, 4.612, 8.434], [-4.943, 4.592, 9.375], [-4.521, 9.176, 9.742], [-4.65, 13.212, 9.828], [0.2, 9.741, 10.043], [0.61, 3.95, 11.05], [-2.206, 5.072, 11.056], [-4.464, 6.782, 11.579], [-4.701, 2.998, 11.7], [-7.941, 5.684, 11.761], [-0.902, 7.639, 11.779], [-4.092, 11.085, 11.814], [2.535, 8.988, 11.963], [2.025, 4.957, 13.207], [-1.436, 3.789, 13.264], [-3.035, 8.61, 13.491], [-2.453, 12.776, 13.63], [0.391, 9.682, 13.63], [-6.414, 7.057, 13.693], [-0.651, 1.26, 13.784], [3.208, 7.231, 14.078], [-3.79, 4.937, 14.107], [-0.295, 6.207, 14.2], [0.574, 3.543, 14.69], [-5.276, 9.291, 14.745], [-2.92, 2.394, 14.787], [-1.789, 10.495, 14.83], [-5.967, 5.318, 15.691], [-4.598, 13.492, 15.747], [-2.469, 6.717, 15.737], [1.087, 7.888, 15.788], [-4.99, 2.786, 16.426], [-3.87, 10.882, 16.427], [1.943, 5.148, 16.405], [-1.518, 4.004, 16.405], [2.332, 10.066, 16.852], [-1.241, 8.894, 16.879], [-8.184, 6.547, 16.829], [-4.791, 7.668, 16.829], [-3.84, 5.076, 17.259], [-7.291, 3.861, 17.35], [-0.35, 6.256, 17.29], [3.138, 7.399, 17.298], [-6.826, 8.214, 18.539], [-0.979, 2.433, 18.545], [-3.365, 9.359, 18.574], [0.17, 10.539, 18.569], [1.049, 7.852, 19.032], [-2.452, 6.68, 19.026], [-4.729, 13.644, 19.033], [-5.906, 5.501, 19.035], [-3.289, 3.537, 19.509], [-2.153, 11.621, 19.546], [0.174, 4.703, 19.527], [-5.667, 10.487, 19.547], [-4.774, 7.804, 19.973], [-8.197, 6.664, 19.977], [-1.268, 8.956, 19.971], [2.235, 10.144, 19.956], [1.53, 6.292, 21.315], [-1.891, 5.114, 21.269], [-4.237, 12.098, 21.269], [-5.372, 3.932, 21.275]]}}], "notes_on_the_results": {"notes": ["in cells 1, 2 and 3 the two interfaces together are rich in the semiconductor's anions, as the search could choose among a face's endings and add atoms; a real contact with fewer to draw on could have another barrier", "at electron barriers under 0.12 eV the Fermi level is inside r²SCAN's own conduction band, whose electrons may hold the barrier up", "in 1 of its 3 cells the two crystals have mixed, so the interface isn't abrupt: the barrier there is that of the mixed layer found, and not of the contact's own crystal and face, and the interface energy includes the heat of that reaction, as far as this thin cell and short search let it go", "the search could add or remove atoms at the chemical potentials given, as if from a reservoir, and the interface energy includes what that gained; had the two crystals been their only source, with pure elements left over, the same cells would give 1.04 J/m², or less if those elements reacted in turn", "the calculated gap is 0.2 to 0.4 eV narrower than the measured one"]}, "run_times": ["structure search with the learned potential PET-MAD, 3 runs (124 to 153 atoms): 558 to 658 s each on 16 vCPUs (AMD EPYC, Intel Xeon).", "r²SCAN relaxation in our DFT code, 3 runs (124 to 153 atoms): 173 to 283 s each on 16 vCPUs (AMD EPYC).", "r²SCAN single point in our DFT code (147 atoms): 535 s on 60 vCPUs (AMD EPYC).", "r²SCAN single point in our DFT code, 2 runs (124 to 153 atoms): 136 to 557 s each on 60 vCPUs (AMD EPYC)."]}